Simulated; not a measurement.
{"formula": "BaRh2Bi2", "space_group": "Fddd", "property": "optical response and colour of a metal", "method": {"name": "r²SCAN+rVV10", "program": "dft", "known_error": "In our tests on 21 metals, its reflectance near 633 nm missed the measured one by 4 percentage points in the median, but by 19 to 28 in copper, TiN and AuAl₂, and in an earlier test by 38 in VN."}, "notes": ["The spectrum is that of independent particles, without local fields or spin–orbit coupling. The free electrons' damping isn't calculated, but taken as 0.1 eV. The transitions between bands are smeared by 0.1 eV, and their lifetimes, which would smooth peaks and dips, are left out.", "A reflectance is a flat surface's at normal incidence, and the colour is that of its mirror reflection in daylight. They and ε are means over polarisations. The film is free-standing and has that mean ε, and the sunlight is AM1.5G. The sphere is far smaller than the wavelength, and a value for a range is a mean over photon energy.", "The lowest plasmon is taken as the first energy at which ε₁ rises through zero with an ε₂ under 2, or under 5 if that zero is sharp. The strongest peak of energy loss can lie far higher. Over 8 eV ε₁ often grazes zero, so the plasmon can be many eV wide, and another zero could have counted. Its energy hasn't been tested against measurement."], "structure": {"origin_choice": 2, "cell": {"a": 6.371, "b": 11.731, "c": 14.035}, "sites": [["Ba", "8a", 0.125, 0.125, 0.125], ["Rh", "16g", 0.125, 0.125, 0.5243], ["Bi", "16f", 0.125, 0.4333, 0.125]], "relaxed_in": "r²SCAN+rVV10", "starting_structure": "a calculated one from the Alexandria database"}, "values": {"unscreened_plasma_energy_of_free_electrons_eV": 2.15, "least_unscreened_plasma_energy_over_polarisations_eV": 1.95, "polarisation_of_plasmon_and_onset": "along a", "lowest_plasmon_eV": 10.81, "interband_onset_eV": null, "reflectance_percent": {"450 nm": 37, "550 nm": 42, "633 nm": 48, "650 nm": 49}, "permittivity_at_633_nm": {"ε1": -0.09, "ε2": 14}, "interband_ε2": {"0.5 eV": 50, "0.75 eV": 30, "1 eV": 24, "1.25 eV": 19, "1.5 eV": 19, "2 eV": 14, "3 eV": 8.7, "5 eV": 8.3}, "plasmonic_quality_−ε1/ε2_at_633_nm": 0.01, "colour_CIELAB": {"L*": 72, "a*": 2, "b*": 7, "C*": 7}, "sunlight_absorbed_by_an_opaque_piece_percent": 51, "daylight_through_a_10_nm_film_percent": 37, "width_of_hyperbolic_range_eV": 0.0, "absorption_of_a_small_sphere_in_water_um2_per_um3": {"400 to 700 nm": 20, "700 to 1350 nm": 6.7}, "mean_interband_ε2_from_800_to_2500_nm": 26}, "ground_state": {"method": "r²SCAN+rVV10", "program": "dft", "energy_above_hull_meV_per_atom": 76, "magnetic_order": "none"}, "notes_on_the_results": {"notes": ["The free electrons' plasma energy is 2.15 eV (2.5 along a, 1.9 along b and 2.0 along c). The plasmon is given for light polarised along a, where the crystal conducts best. That polarisation's ε₁ first rises through zero at 0.78 eV, but with an ε₂ of 19 that is too damped to count as a plasmon. The lowest zero that is sharp, or has little loss, is the plasmon at 10.81 eV.", "For light polarised along a, the ε₂ of the transitions between bands is already over 1 at 0.3 eV, the lowest energy that is looked at, so no onset is given. A clear window, in which it stays under 1 just above the plasmon, is looked for only where the plasmon lies under 5 eV.", "At 633 nm, by axis, ε is 0.21 + 14i along a, 1.5 + 14i along b and −2.0 + 15i along c. Depending on the polarisation, it reflects 48% along a, 46% along b and 51% along c, a contrast of 5 points.", "The absorption of a small sphere of it in water has no strong, clear peak between 0.5 and 5 eV, but rises to 53 μm² per μm³ by 5 eV. The sphere's plasmon needs ε₁ near −3.5 and a small ε₂.", "From 0.72 eV to 1.67 eV, ε₁ is negative for one polarisation and positive for another, and that is the widest of several such stretches. But to count as hyperbolic it has to be larger in size than ε₂ in both, and no such range is 0.05 eV wide. Within that stretch it comes nearest at 1.20 eV, where ε is 8.1 + 15i along a, −4.0 + 24i along b and 2.6 + 19i along c.", "The remaining notes are on the crystal's structure and ground state.", "Another structure of this formula, one from Alexandria in space group P2_1/m, lies 59 meV per atom below the crystal."]}, "run_times": {"this_property": ["r²SCAN+rVV10 single point with independent-particle optics (10 atoms, 240 k-points, 120-point k-mesh for the optics, 179 bands, k·p interpolation between the k-points): 2.4 min on 4 vCPUs (Intel Xeon)."]}}